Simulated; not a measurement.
{"molecule": "WO(OH)", "what": "The cross section and rate for the ionisation of hydroxooxotungsten by electrons, with its polarisability, in the gas", "formula": "HO2W", "ligands": {"OH": "hydroxo"}, "about": "Each species is calculated as one molecule in vacuum, in its lowest form found. Molecules are chosen to fill series, and some have never been made.", "series": ["The ions of MO(OH), in the gas", "The ions of W(O)X, in the gas", "The ions of WOₙ(OH), in the gas", "The ions of WO(OH)ₙ, in the gas"], "method": {"structure": "The lowest form found of the neutral, a quartet, from starts that the learned potential OrbMol-v2 proposed. It was relaxed in ωB97X-D3(BJ), in PySCF.", "cross_section": "The binary-encounter-Bethe (BEB) model of Kim and Rudd (Phys. Rev. A 50, 3954), a formula with no fitted constant, on the binding and kinetic energies of Hartree–Fock orbitals from PySCF 2.15.1. Those are in def2-TZVP. The level with the largest share (95%) of the orbital that ωB97X-D3(BJ)'s ion lacks is moved to ωB97M-V's vertical ionisation energy, as is any that lies above that, and the others keep Hartree–Fock's energies, which are often too deep. The rates depend strongly on those levels, so they're rougher than the peak. It's the total over all the ions that a collision gives, but leaves out excitation followed by autoionisation. Orbitals of like energies are listed together. Atoms beyond Ne have that basis uncontracted, and SBKJC core potentials, after Huo and Kim (Chem. Phys. Lett. 319, 576). Ionisation from those cores is left out.", "on_G₀W₀'s_levels": "The same sum, on ωB97X-D3(BJ)'s orbitals in that basis, with their binding energies from PySCF's G₀W₀ (density-fitted, by analytic continuation), and with no level moved. Each estimates a band of the photoelectron spectrum, without spin–orbit coupling, though beyond about 20 eV a real band often breaks up into satellites. Levels that DFT puts deeper than 40 eV only keep DFT's energies, and are marked so. A level's make-up is Löwdin's, in the free atoms' orbitals. Each spin has levels of its own, which only roughly stand for the ion's multiplets.", "dipole_and_polarisability": "ωB97M-V without its VV10 term, in PySCF, with all electrons in x2c-TZVPPall and diffuse functions. The polarisability is the electronic part alone, from the dipole in small static fields."}, "checks_against_measurements": ["On 1 measured peak cross section of a transition metal's compound, BEB on Hartree–Fock's levels is off by 0.30 Å² (2.0%), but that is too few to judge. BEB on G₀W₀'s levels is off by 9.7%.", "The rates, and the cross sections away from the peak, aren't checked.", "On 23 measured first photoelectron bands of transition metals' compounds (mostly closed shells), G₀W₀ is off by a mean of 0.25 eV (2.6%) and at most 0.7 eV, which passes the limit of 5% that was set beforehand. Their deeper levels aren't checked.", "On 16 measured polarisabilities (of hydrides, halides, three metallocenes and OsO4), ωB97M-V is off by a mean of 0.31 Å³ (3.6%), which passes the limit of 6% that was set beforehand, as do its trends. It had no case like this one, so this counts as unchecked."], "vertical_ionisation_energy_eV": {"ωB97M-V": 8.76, "PBE0-D3(BJ)": 8.84, "r²SCAN-D4": 8.77, "B2GP-PLYP-D3(BJ)": 8.66, "CCSD(T)": 8.73}, "Hartree–Fock_orbitals_[binding_eV,kinetic_eV,electrons]": [[9.4, 27.6, 1, "moved to the ionisation energy"], [10.7, 46.2, 2], [12.6, 47.3, 1], [12.9, 49.2, 1], [14.0, 61.2, 3], [14.5, 67.5, 1], [14.9, 54.1, 3], [15.1, 57.2, 1], [19.7, 54.0, 2], [32.1, 80.0, 1], [33.7, 83.7, 1], [36.1, 74.2, 2], [51.7, 51.3, 2], [54.4, 49.0, 1], [56.8, 49.1, 3], [93.3, 36.9, 1], [96.3, 36.3, 1], [559.5, 794.5, 4]], "BEB_cross_section_Å²": {"10 eV": 0.124, "12 eV": 0.44, "15 eV": 1.16, "20 eV": 2.83, "30 eV": 5.14, "50 eV": 7.07, "70 eV": 7.65, "100 eV": 7.67, "200 eV": 6.42, "500 eV": 3.95, "1000 eV": 2.44}, "its_peak": {"eV": 84, "Å²": 7.73}, "BEB_rate_coefficient_for_Maxwellian_electrons_m³_per_s": {"kT = 2 eV": {"value": 2.4e-16, "with_the_methods'_highest_and_lowest_ionisation_energies": [2.3e-16, 2.5e-16]}, "kT = 3 eV": {"value": 1.7e-15, "with_the_methods'_highest_and_lowest_ionisation_energies": [1.7e-15, 1.8e-15]}, "kT = 5 eV": {"value": 1.1e-14, "with_the_methods'_highest_and_lowest_ionisation_energies": [1e-14, 1.1e-14]}, "kT = 10 eV": {"value": 5.3e-14, "with_the_methods'_highest_and_lowest_ionisation_energies": [5.2e-14, 5.3e-14]}}, "on_G₀W₀'s_levels": {"G₀W₀_levels_[binding_eV,kinetic_eV,electrons,make-up]": [[8.8, 31.3, 1, "44% W 6s, 36% W 5d"], [8.9, 46.1, 1, "88% W 5d"], [9.2, 39.7, 1, "77% W 5d"], [12.1, 57.3, 3, "87% O 2p"], [12.2, 54.9, 1, "79% O 2p"], [12.5, 67.2, 2, "81% O 2p"], [13.3, 54.5, 3, "76% O 2p, 23% W 5d"], [13.6, 55.2, 1, "74% O 2p, 23% W 5d"], [18.0, 55.7, 2, "70% O 2p"], [27.8, 83.2, 2, "82% O 2s"], [31.1, 74.9, 2, "74% O 2s"], [47.9, 50.8, 2, "100% W 5p", "DFT's"], [50.1, 49.4, 4, "96% W 5p", "DFT's"], [85.0, 37.2, 2, "98% W 5s", "DFT's"], [523.2, 793.9, 4, "100% O 1s", "DFT's"]], "BEB_cross_section_Å²": {"10 eV": 0.246, "12 eV": 0.719, "15 eV": 1.95, "20 eV": 3.94, "30 eV": 6.49, "50 eV": 8.57, "70 eV": 9.14, "100 eV": 9.05, "200 eV": 7.45, "500 eV": 4.53, "1000 eV": 2.79}, "its_peak": {"eV": 79, "Å²": 9.18}, "BEB_rate_coefficient_for_Maxwellian_electrons_m³_per_s": {"kT = 2 eV": 3.9e-16, "kT = 3 eV": 2.7e-15, "kT = 5 eV": 1.5e-14, "kT = 10 eV": 6.9e-14}, "agreement": "Its first level, at 8.75 eV, is 1% below ωB97M-V's vertical ionisation energy without its spin–orbit shift. Its peak is 19% above that on Hartree–Fock's levels, and its rate at kT = 3 eV is 55% above theirs."}, "in_ωB97M-V": {"dipole_moment_D": 3.08, "mean_polarisability_Å³": 7.64}, "atoms_in_ωB97X-D3(BJ)_Å": "W 0.000 0.000 0.000; O -0.377 1.169 -1.174; O 0.614 -0.297 1.778; H 0.906 0.139 2.576", "run_times": ["ωB97X-D3(BJ) relaxations of a neutral species, with its vibrations, and its single points in four functionals and with spin–orbit coupling, and its ions at that structure, its Hartree–Fock orbitals and its dipole in small fields, in PySCF (4 atoms): 600 s on 4 vCPUs (AMD EPYC).", "ωB97X-D3(BJ) single points of a neutral and its cation, with the neutral's Hartree–Fock orbitals and G0W0 levels, in PySCF (4 atoms): 18 s on 4 vCPUs (AMD EPYC)."]}